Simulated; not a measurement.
{"formula": "Ta3AlC2", "space_group": "P6_3/mmc", "property": "dilute substitutional solute", "of": {"solute": "Cu"}, "method": {"name": "r²SCAN supercell, relaxed in a fixed cell and corrected for its strain", "program": "dft", "known_error": "In pure non-magnetic metals, plain r²SCAN missed 22 measured heats of solution by 0.13 eV on average and up to 0.5, 32 changes of volume by 0.6 Å³ and up to 3.8, with transition metals' the worst, and 18 bindings with a vacancy by 0.07 eV and up to 0.2, and all three heats at saturation were 0.3 to 0.7 eV too high; no compound was checked."}, "notes": ["One atom of Cu took the place of one of Al or Ta or C in a supercell of 108 atoms that repeats every 9.3 Å, and the atoms were relaxed in the fixed cell. Each of four unlike sites was calculated.", "An element's sites are numbered in the order in which the structure lists them.", "The values leave out spin–orbit coupling."], "values": {"replaces": "Al", "heat_of_solution_from_its_element_eV": 0.82, "chemical_potential_of_the_replaced_atom_for_that_heat_from_its_element_eV": -0.37, "heat_of_solution_at_saturation_eV": 1.04, "change_of_volume_Å3_per_solute_atom": -0.4}, "structure": {"cell": {"a": 3.088, "c": 19.189}, "sites": [["Ta", "2a", 0, 0, 0], ["Ta", "4f", "1/3", "2/3", 0.1342], ["Al", "2b", 0, 0, 0.25], ["C", "4f", "1/3", "2/3", 0.5682]], "relaxed_in": "r²SCAN", "starting_structure": "a measured one from the Crystallography Open Database"}, "ground_state": {"method": "r²SCAN", "program": "dft", "energy_above_hull_meV_per_atom": 0, "magnetic_order": "none"}, "notes_on_the_results": {"notes": ["Its heat of solution on Al is 0.82 eV, counted from fcc Cu (space group Fm-3m). That is for the growth of the host that favours the solute most, with a chemical potential, counted from the element at 0 K, of −0.37 eV for Al, in equilibrium with solid Ta₄C₃ from our own calculations and solid Ta₂C from the Materials Project. The heat would be 2.39 eV on Ta2, 3.72 eV on C and 4.00 eV on Ta1, in the growth that favours each. So those differences needn't be site preferences. The Cu prefers the site of Al to that of Ta2 by 1.93 eV where the host is grown poorest in Al or C, and the site of Al to that of Ta2 by 1.36 eV where it is poorest in Ta. At saturation the heat on Al is 1.04 eV, with chemical potentials, counted from the elements at 0 K, of −0.18 eV for Cu and −0.33 eV for Al, in equilibrium with solid Ta₆C₅ (structure by analogy) and solid Ta₃CuAl₂C (structure by analogy). That heat depends on how stable solid Ta₆C₅ and solid Ta₃CuAl₂C really are, for which only a predicted structure was used. The higher the heat at saturation, the less dissolves.", "With the Cu on Al, relaxing moves the nearest atoms: 6 Ta by under 0.01 Å; 6 Al by 0.08 Å inwards. The Cu stays on the site, and as nearest neighbours has 6 Ta at 2.85 Å and 6 Al at 3.01 Å. By the cell's stress and the host's bulk modulus, each atom of Cu would shrink the crystal by 0.4 Å³, or 3% of a mean atom's volume. The Cu has next to no moment.", "On Ta2 the Cu would change the volume by −0.2 Å³, and has 3 C at 2.38 Å and 3 Al at 2.59 Å. On C it would change the volume by +10.5 Å³, and has 6 Ta at 2.32 to 2.40 Å. On Ta1 it would change the volume by −0.5 Å³, and has 6 C at 2.25 Å.", "No site between the atoms was calculated. Each cell was relaxed again after the Cu had been pushed 0.3 Å off its place, so that no symmetry could hold it. That gained no more than 0.02 eV. A lower form may still have been missed. Zero-point motion and the entropy of vibrations are left out."]}, "run_times": {"this_property": ["Choice of a supercell: 2 s on 16 vCPUs (AMD EPYC).", "r²SCAN single point, 2 runs (12 atoms, 1,323 k-points): 10 to 13 s each on 4 vCPUs (Intel Xeon 6975P-C).", "r²SCAN single point, 9 runs: from 8 s (12 atoms, 1,323 k-points) to 4.5 min (108 atoms, 147 k-points) on 16 vCPUs (AMD EPYC), summing to 20 min.", "r²SCAN relaxation in a fixed cell, 12 runs (108 atoms, 18 k-points): from 54 s (5 steps) to 5.3 min (8 steps) on 16 vCPUs (AMD EPYC), summing to 26 min.", "Together these used 12 vCPU-hours.", "Its runs, timed or not, include those on the perfect crystal, but not any shared ones behind its elements' energies and its competing phases."]}}